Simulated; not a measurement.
{"formula": "Hf4Ta2Zn3C3", "space_group": "C2/c", "property": "orbital make-up of the electronic states", "method": {"name": "r²SCAN, with Löwdin's projections of the states", "program": "our DFT code", "known_error": "In our tests on 61 crystals, our DFT code and VASP agreed within 0.05 eV on a centre and 1 point on a share nine times in ten, but another choice of orbitals often changes a share by 10 to 60% of itself, and typically moves a centre by 0.1 eV, or by 0.3 for an early metal's d and 0.7 for a metal's p."}, "notes": ["Our DFT code projects the states on free atoms' orbitals, made orthogonal by Löwdin's method, and our own script averages over energy, so counts and shares are approximate.", "A shell's centre is the mean energy of the middle 80% of its filled states, over all its element's atoms, and its marks are the means around their 10% and 90% points. Its count includes its share of the bonds, so a formally empty shell has one too.", "In our tests against measurement (in arXiv:1505.05245 and arXiv:2007.11150), r²SCAN put the d states of Zn and Cd 1.6 to 3.2 eV too high.", "Energies are from the Fermi level, and states are counted down to −17 eV. A shell may have gaps between its marks, so its centre is a mean and needn't be a level. Weight in a distant band can pull a mark far out, and the centre too.", "Densities of states are of both spins, and are converged to about 5%, except beside narrow peaks and in dips. Those at the Fermi level are averaged over about 0.1 eV, so beside a steep edge they take in its tail.", "The rest of the states lies in shells that aren't named, such as most elements' outer s, or in no orbital, as between the atoms. Most metals' empty p shells aren't projected on, so their neighbours' counts and shares take in part of that weight.", "These states are calculated without spin–orbit coupling, which would split Hf 5d and Ta 5d."], "structure": {"cell": {"a": 9.675, "b": 5.583, "c": 14.135, "beta": 103.49}, "sites": [["Hf", "8f", 0.1158, 0.0787, 0.0951], ["Hf", "8f", 0.2152, 0.0859, 0.4049], ["Ta", "8f", 0.0582, 0.4147, 0.9204], ["Zn", "4e", 0, 0.8588, 0.25], ["Zn", "8f", 0.1375, 0.4458, 0.2492], ["C", "4c", 0.25, 0.25, 0], ["C", "8f", 0.0832, 0.2505, 0.5]], "relaxed_in": "r²SCAN", "starting_structure": "a calculated one from the Open Quantum Materials Database"}, "values": {"filled_shells": {"Hf 5d": {"electrons_per_atom": 3.1, "centre_eV": -2.77, "lower_mark_eV": null, "upper_mark_eV": -0.6}, "Ta 5d": {"electrons_per_atom": 4.0, "centre_eV": -2.92, "lower_mark_eV": null, "upper_mark_eV": -0.6}, "Zn 3d": {"electrons_per_atom": 9.9, "centre_eV": -7.03, "lower_mark_eV": -7.4, "upper_mark_eV": -6.8}, "C 2p": {"electrons_per_atom": 3.3, "centre_eV": -4.07, "lower_mark_eV": -5.8, "upper_mark_eV": -2.4}}, "states_at_the_fermi_level_per_eV_per_atom": 0.34, "mean_states_per_eV_per_atom_in_ranges_from_the_fermi_level": {"−1.5 to 0 eV": 0.57, "−0.3 to 0 eV": 0.27, "0 to 0.3 eV": 0.41, "0 to 1.5 eV": 0.35}, "shares_at_the_fermi_level_percent": {"Hf 5d": 51, "Ta 5d": 26, "C 2p": 6, "Zn 3d": 1, "the rest": 16}, "states_at_the_fermi_level_per_eV_per_atom_of_its_element": {"Hf 5d": 0.52, "Ta 5d": 0.52, "Zn 3d": 0.015, "C 2p": 0.078}}, "ground_state": {"method": "r²SCAN", "program": "our DFT code", "energy_above_hull_meV_per_atom": 67, "magnetic_order": "none"}, "notes_on_the_results": {"notes": ["Part of Hf 5d lies far down, among the s bands, which pull its lower mark down to −7.9 eV, so that isn't given as a value.", "Part of Ta 5d lies far down, among the s bands, which pull its lower mark down to −7.7 eV, so that isn't given as a value.", "Within 1.5 eV of the Fermi level the density of states, per eV and atom and averaged over about 0.1 eV, is highest (0.88) at −0.90 eV. It stays above half of that from −1.78 to −0.38 eV, which reaches beyond those 1.5 eV. Within 1.5 eV of the Fermi level it is lowest (0.24) at +1.05 eV."]}, "run_times": {"this_property": ["Our DFT code, r²SCAN single point with density of states (24 atoms, 8×8×8 k-mesh, 14×14×14 k-mesh for the density of states): 10 min on 16 vCPUs (Intel Xeon)."]}}